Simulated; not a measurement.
{"formula": "ZrTiPt", "space_group": "Imma", "property": "magnetic moments under pressure", "method": {"name": "r²SCAN, from cells of slightly less and more volume with the shape and atoms relaxed, at 0 K", "program": "dft", "known_error": "In our tests of r²SCAN on three strongly magnetic metals, the net moment's fall with pressure was within 12% of the measured one in two of them, but three times too small in YFe₂, and in 29 crystals whose d ln m/d ln V was 1 or more, another meta-GGA found no magnetic order in half, and typically differed by a factor of two in the rest."}, "notes": ["The values leave out spin–orbit coupling."], "caution": "The crystal's structure or ground state is in some doubt; see the notes after the results.", "structure": {"cell": {"a": 5.319, "b": 5.444, "c": 7.404}, "sites": [["Zr", "4e", 0, 0.25, 0.6258], ["Ti", "4c", 0.25, 0.25, 0.25], ["Pt", "4a", 0, 0, 0]], "relaxed_in": "r²SCAN", "starting_structure": "a calculated one from the Alexandria database"}, "values": {"log_moment_slope_with_log_volume": 2.43, "hydrostatic_bulk_modulus_GPa": 169}, "ground_state": {"method": "r²SCAN", "program": "dft", "energy_above_hull_meV_per_atom": 30, "magnetic_order": "antiferromagnetic", "kind_of_order_is_decided_in_this_method": false}, "notes_on_the_results": {"notes": ["With 2% less and more volume (steps of 0.02 in ln V), and the shape and atoms relaxed, in the same magnetic order, the pressure changes by +3.53 and −3.24 GPa, which is a bulk modulus of 169 GPa. Each 1% of volume changes a by 0.43%, b by 0.29% and c by 0.27%.", "The integral of the spin density's size, which is 0.20 μB per atom, changes by −4.83% when squeezed and by +4.88% when stretched, so d ln m/d ln V is 2.43.", "The remaining notes are on the crystal's structure and ground state.", "The magnetic order is undecided, since the lowest states are too close to rank with confidence. DFT often gives a metal weak moments that the real one lacks, so this one's may not be real."]}, "run_times": {"this_property": ["r²SCAN relaxation in a fixed cell, 8 runs (12 atoms, 420 k-points, spin-polarised): from 31 s (2 steps) to 1.9 min (3 steps) on 16 vCPUs, summing to 9.1 min."]}}